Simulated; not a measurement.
{"formula": "Cu4FeGe2S7", "space_group": "C2", "property": "spontaneous polarisation and its reversal", "method": {"name": "r²SCAN, with a search for a non-polar structure from which the Berry phase could be followed, at 0 K", "program": "The DFT code, with our own scripts for that search", "known_error": "The error of these figures isn't known, since our tests against measurement counted no such run."}, "notes": ["Of six far references that were found, DFT was given only the two that a learned potential, PET-OMat, chose after relaxing each itself. No value here is the potential's.", "The search can miss a real ferroelectric, as in our tests it did NaNO₂, which reverses by turning its groups.", "The remaining notes are on the crystal's structure and ground state.", "r²SCAN can choose the wrong magnetic order, or give one to a crystal that really has none."], "caution": "Some of these results are doubtful; see the notes after them.", "values": {"spontaneous_polarisation_μC_per_cm2": null, "switching_barrier_upper_bound_meV_per_atom": null, "polar_well_depth_upper_bound_meV_per_atom": null, "ideal_switching_field_upper_bound_MV_per_cm": null}, "structure": {"cell": {"a": 11.708, "b": 5.315, "c": 8.343, "beta": 98.55}, "sites": [["Cu", "4c", 0.1422, 0, 0.4335], ["Cu", "4c", 0.2118, 0.5029, 0.1429], ["Fe", "2a", 0, 0.0105, 0], ["Ge", "4c", 0.0754, 0.5195, 0.7167], ["S", "2b", 0, 0.2617, 0.5], ["S", "4c", 0.0705, 0.7556, 0.2168], ["S", "4c", 0.1445, 0.2593, 0.9229], ["S", "4c", 0.2171, 0.7508, 0.6444]], "relaxed_in": "r²SCAN", "starting_structure": "a calculated one from the Open Quantum Materials Database"}, "ground_state": {"method": "r²SCAN", "program": "dft", "energy_above_hull_meV_per_atom": 0, "magnetic_order": "antiferromagnetic"}, "notes_on_the_results": {"notes": ["This run failed a check, so its figures are only in these notes, as calculated, and aren't given as values. The non-polar structure that was found is so distant that, without a firm path to it, it says little of the polar well.", "No firm polarisation or barrier is given. The reference is a non-polar structure halfway to the reversed crystal, but it came out with no gap, or one under 0.15 eV, which in a magnet may be a failing of the calculation. Followed across the little gap that is left, its path gives a polarisation of 3.7 μC/cm² along +b and a barrier of at most 945 meV per atom, which are too unsure to be given as values. Each atom is taken straight to a nearby place of its kind in the reversed copy, so routes on which a group turns far, and most on which layers slide, aren't tried.", "Relaxed with its symmetry held, the reference has space group P-1, and came out 172 meV per atom above the crystal.", "With its own axes and origin, it has a = 6.003 Å, b = 6.041 Å, c = 9.13 Å, alpha = 95.67°, beta = 101.87° and gamma = 118.19°, with Cu at 2i (0.0742, 0.0536, 0.3582), Cu at 2i (0.3293, 0.6461, 0.7857), Fe at 1a (0, 0, 0), Ge at 2i (0.3848, 0.6475, 0.2139), S at 1e (0.5, 0.5, 0), S at 2i (0.0008, 0.2939, 0.1979), S at 2i (0.2714, 0.3011, 0.6083) and S at 2i (0.3169, 0.9798, 0.2128).", "Another reference, in space group P-1, lies 204 meV per atom above the crystal. It gives no polarisation, since it came out with no gap, or one under 0.15 eV, which in a magnet may be a failing of the calculation.", "The calculations for the lowest reference didn't settle, so no depth is given for the polar well.", "The search found only far references, which take a large shear, or a shift of over 1.2 Å for some atom or 0.56 Å as a root mean square. A real crystal may well not switch by so long a route.", "A path with a barrier of over 300 meV per atom doesn't show that a field could reverse the crystal.", "The remaining notes are on the crystal's structure and ground state.", "Without a U, the gap in r²SCAN of a compound with moments on an open d shell can be several times too narrow."]}, "run_times": {"this_property": ["The learned potential PET-OMat, screening of polarisation-switching paths (28 atoms, 6 paths): 44 s on 4 vCPUs (Intel Xeon).", "r²SCAN relaxation, 4 runs (28 atoms, 40 k-points, spin-polarised): from 29 s (2 steps) to 2.8 min (26 steps) on 16 vCPUs (AMD EPYC), summing to 6.1 min.", "r²SCAN single point, 3 runs (28 atoms, spin-polarised): from 36 s (84 k-points) to 2.1 min (192 k-points) on 16 vCPUs (AMD EPYC), summing to 3.4 min.", "r²SCAN single point with band energies, 5 runs (28 atoms, spin-polarised): from 50 s (72 k-points, bands at 29 k-points) to 5.6 min (72 k-points, bands at 154 k-points) on 16 vCPUs, summing to 13 min.", "r²SCAN single point with Berry-phase polarisation, 21 runs (28 atoms, 36 k-points, spin-polarised): 3.1 to 26 min each on 16 vCPUs (AMD EPYC), summing to 2.2 h.", "Together these used 41 vCPU-hours."]}}